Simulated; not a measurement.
{"formula": "W5As4", "space_group": "I4/m", "property": "orbital make-up of the electronic states", "method": {"name": "r²SCAN, with Löwdin's projections of the states", "program": "our DFT code", "known_error": "In our tests on 61 crystals, our DFT code and VASP agreed within 0.05 eV on a centre and 1 point on a share nine times in ten, but another choice of orbitals often changes a share by 10 to 60% of itself, and typically moves a centre by 0.1 eV, or by 0.3 for an early metal's d and 0.7 for a metal's p."}, "notes": ["Our DFT code projects the states on free atoms' orbitals, made orthogonal by Löwdin's method, and our own script averages over energy, so counts and shares are approximate.", "A shell's centre is the mean energy of the middle 80% of its filled states, over all its element's atoms, and its marks are the means around their 10% and 90% points. Its count includes its share of the bonds, so a formally empty shell has one too.", "Energies are from the Fermi level, and states are counted down to −17 eV. A shell may have gaps between its marks, so its centre is a mean and needn't be a level. Weight in a distant band can pull a mark far out, and the centre too.", "Densities of states are of both spins, and are converged to about 5%, except beside narrow peaks and in dips. Those at the Fermi level are averaged over about 0.1 eV, so beside a steep edge they take in its tail.", "The rest of the states lies in shells that aren't named, such as most elements' outer s, or in no orbital, as between the atoms. Most metals' empty p shells aren't projected on, so their neighbours' counts and shares take in part of that weight.", "These states are calculated without spin–orbit coupling, which would split W 5d."], "structure": {"cell": {"a": 9.616, "c": 3.297}, "sites": [["W", "2a", 0, 0, 0], ["W", "8h", 0.2986, 0.3797, 0], ["As", "8h", 0.0564, 0.2879, 0]], "relaxed_in": "r²SCAN", "starting_structure": "a calculated one from the Alexandria database"}, "values": {"filled_shells": {"W 5d": {"electrons_per_atom": 5.1, "centre_eV": -3.46, "lower_mark_eV": -7.3, "upper_mark_eV": -0.9}, "As 4s": {"electrons_per_atom": 1.6, "centre_eV": -12.37, "lower_mark_eV": -13.7, "upper_mark_eV": -6.9}, "As 4p": {"electrons_per_atom": 3.4, "centre_eV": -4.87, "lower_mark_eV": -7.3, "upper_mark_eV": -2.4}}, "states_at_the_fermi_level_per_eV_per_atom": 0.34, "mean_states_per_eV_per_atom_in_ranges_from_the_fermi_level": {"−1.5 to 0 eV": 0.39, "−0.3 to 0 eV": 0.35, "0 to 0.3 eV": 0.37, "0 to 1.5 eV": 0.57}, "shares_at_the_fermi_level_percent": {"W 5d": 81, "As 4p": 12, "As 4s": 1, "the rest": 6}, "states_at_the_fermi_level_per_eV_per_atom_of_its_element": {"W 5d": 0.5, "As 4s": 0.01, "As 4p": 0.089}}, "ground_state": {"method": "r²SCAN", "program": "our DFT code", "energy_above_hull_meV_per_atom": 30, "magnetic_order": "none"}, "notes_on_the_results": {"notes": ["Within 1.5 eV of the Fermi level the density of states, per eV and atom and averaged over about 0.1 eV, is highest (0.93) at the upper end of that range. Within 1.5 eV of the Fermi level it is lowest (0.32) at the lower end of that range."]}, "run_times": {"this_property": ["Our DFT code, r²SCAN single point with density of states (9 atoms, 11×11×11 k-mesh, 21×21×21 k-mesh for the density of states): 68 s on 16 vCPUs (AMD EPYC)."]}}